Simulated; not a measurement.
{"material": "amorphous B₅₄Si₄₆ oxide", "family": "silicate glasses and oxynitrides", "design": {"base": "B", "second": "Si", "second_percent": 46, "third": null, "third_percent": 0, "fourth": null, "fourth_percent": 0, "nitrogen": 0}, "nominal_atomic_percent": {"B": 19.78, "O": 63.37, "Si": 16.85}, "method": "The learned potential PET-MAD-S 1.6 cooled 6 melts of about 101 atoms (starting temperature 3800 to 4500 K) at 100 to 120 K/ps, with its pressure corrected to DFT's, to 45% of their starting temperature, and then to 300 K in a few ps. r²SCAN+rVV10 then relaxed each glass's atoms and volume at 0 K. Springs kept the hot anions from pairing. So fast a quench leaves more disorder than a real glass has, and the composition may really crystallise or unmix. VASP then calculated the cells in r²SCAN+rVV10 at one k-point, without spin. A cell counts as relaxed if no force is over 0.15 eV/Å. A learned potential proposes how the ions follow a strain or a field, and directions in which it slides are pinned. That can leave one cell's modulus a fifth too high. The moduli are Voigt's averages, an upper bound. Neighbours are counted within 1.32 times the cation's usual distance to its three nearest anions, and their means are over the cations. The mean bond length averages each kind of bond's median. The formation energy is from the elements' crystals and molecules, whose runs had their own cutoff and k-meshes, with no correction. The electrons' responses are plain r²SCAN's. The spectrum is of independent electrons on a finer mesh, with the empty bands raised by HSE06's shift. Tauc's line is fitted where α is 30,000 to 200,000 per cm, and no gap is given where it ends well below the cells' lowest transitions. The index is at 633 nm, from ε∞ in a finite field, with that spectrum's dispersion.", "check_against_measurements": {"summary": "Against measurements on dense films and bulk glasses of oxides and oxynitrides, this method's mean error, and its root-mean-square error in a change, were: density 1% low and 5% (45 cases); Young's modulus 18% low and 21% (29 cases); index 1% high and 3% (34 cases); dielectric constant κ 3% low and 37% (76 cases); Tauc gap 13% low and 23% (31 cases, and 1 with no value). Over amorphous materials of all sorts, they were 1% high and 2% for 50 bond lengths, and 1% high and 13% for 53 coordination numbers. No formation energy or thermal conductivity was compared.", "properties": {"density": {"bar": "met", "least_change_taken_as_resolved": "12%"}, "Young's modulus": {"bar": "missed, with an error in a change of 21% (23% among films), against a bar of 11% and 64% for predicting no change", "least_change_taken_as_resolved": "26%"}, "refractive index": {"bar": "missed, with an error in a change of 4.1% among films, against a bar of 3.5% and 19% for predicting no change", "least_change_taken_as_resolved": "7%"}, "dielectric constant κ": {"bar": "missed, with an error in a change of 37% (45% among films), against a bar of 15% and 90% for predicting no change", "least_change_taken_as_resolved": "57%"}, "Tauc gap": {"bar": "missed, with an error in a change of 23%, against a bar of 9% and 39% for predicting no change", "least_change_taken_as_resolved": "26%"}, "mean bond length": {"bar": "missed, with an error in a change of 2.7% among films, against a bar of 2% and 22% for predicting no change", "least_change_taken_as_resolved": "4%"}, "mean coordination number": {"bar": "missed, with an error in a change of 13% (15% among films), against a bar of 10% and 69% for predicting no change", "least_change_taken_as_resolved": "17%"}}}, "density_g_per_cm3": {"mean": 1.969, "standard_error": 0.021, "cells": 6}, "youngs_modulus_gpa": {"mean": 33.271, "standard_error": 1.496, "cells": 6}, "refractive_index": {"mean": 1.443, "standard_error": 0.007, "cells": 4}, "static_dielectric_constant": {"mean": 3.421, "standard_error": 0.06, "cells": 4}, "tauc_gap_ev": {"mean": 8.2, "standard_error": 0.053, "cells": 4}, "mean_coordination": {"mean": 3.45, "standard_error": 0.006, "cells": 6}, "mean_bond_length_angstrom": {"mean": 1.501, "standard_error": 0.001, "cells": 6}, "formation_energy_ev_per_atom": {"mean": -2.74, "standard_error": 0.009, "cells": 6}, "reuss_lower_bound_on_youngs_modulus_gpa": 23.302, "neighbours": {"B": {"O": {"number": 2.983, "median_distance_angstrom": 1.367}}, "O": {"B": {"number": 0.932, "median_distance_angstrom": 1.367}, "Si": {"number": 1.062, "median_distance_angstrom": 1.618}}, "Si": {"O": {"number": 4.0, "median_distance_angstrom": 1.618}}}, "spectrum": {"note": "Near and below the gap it includes the defect states that so fast a quench leaves.", "photon_energy_ev": [7.2, 7.7, 8.2, 8.7, 9.2, 9.7, 10.2, 10.7, 11.2], "epsilon_2": [0.0, 0.002, 0.018, 0.141, 0.54, 1.042, 1.56, 1.637, 1.666]}, "notes_on_the_results": {"remarks": ["HSE06's highest filled and lowest empty levels at Γ, which may be a defect's, lie 7.42, 7.60, 7.40, 7.55 eV apart in the cells. It puts the six levels on each side of the gap 1.13 eV further apart, on average, than r²SCAN does.", "Tauc's line is fitted to the cells' mean r²SCAN spectrum of independent electrons, raised by that much, where α is 30,000 to 200,000 cm⁻¹. α first reaches 10,000 cm⁻¹ at 8.40 eV and 100,000 cm⁻¹ at 9.10 eV.", "The cells' own indices are 1.432, 1.453, 1.432, 1.457, and those cells' mean density is 1.954 g/cm³."]}, "run_times": ["melt and quench on the learned potential PET-MAD-S 1.6 (with VASP's single points, to correct its pressure), 4 runs (101 atoms): 3,390 to 6,056 s each on 4 vCPUs (Intel Xeon).", "r²SCAN+rVV10 relaxation in VASP, 6 runs (101 atoms): 300 to 883 s each on 16 vCPUs (AMD EPYC, Intel Xeon).", "r²SCAN response to a field in VASP, 4 runs (101 atoms): 978 to 1,781 s each on 16 vCPUs (AMD EPYC).", "r²SCAN response to a field in VASP (again, by damped steps, as the Born charges had missed their sum rule), 3 runs (101 atoms): 947 to 2,632 s each on 16 vCPUs (AMD EPYC, Intel Xeon).", "r²SCAN+rVV10 force constants in VASP, 4 runs (101 atoms): 482 to 692 s each on 16 vCPUs (AMD EPYC).", "r²SCAN+rVV10 elastic constants in VASP, 6 runs (101 atoms): 639 to 1,399 s each on 16 vCPUs (AMD EPYC, Intel Xeon).", "HSE06 levels in VASP, 4 runs (101 atoms): 107 to 154 s each on 16 vCPUs (AMD EPYC, Intel Xeon).", "r²SCAN optical spectrum in VASP, 4 runs (101 atoms): 340 to 765 s each on 16 vCPUs (AMD EPYC, Intel Xeon).", "melt and quench on the learned potential PET-MAD-S 1.6, 2 runs (101 atoms): 5,124 to 10,803 s each on 4 vCPUs (AMD EPYC)."]}